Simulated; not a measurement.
{"formula": "C30H34N8O8", "space_group": "P-1", "property": "effective masses", "method": {"name": "r²SCAN+rVV10 without spin–orbit coupling or phonons, as the bare bands' conductivity masses, averaged over each edge's carriers at 300 K", "program": "The DFT code and BoltzTraP2 26.3.1"}, "notes": ["A carrier's mass is the harmonic mean over directions.", "The distance to the next band is the least at one k-point, among the states within 0.1 eV of the edge.", "A density-of-states mass gives the effective density of states at 300 K, and can lie under the conductivity mass where a band isn't parabolic.", "Values are capped at 50 mₑ. A heavier mass is only rough, and the interpolation's noise can make it far too light.", "Coordinates of k are in the reciprocal axes of the conventional cell.", "The remaining notes are on the crystal's structure and ground state.", "In a crystal of molecules, the gap in r²SCAN+rVV10 was typically 35 to 45% narrower than by G₀W₀ in our tests."], "caution": "Some of these results are doubtful; see the notes after them.", "values": {"electron_mass_mₑ": 22, "electron_masses_by_direction_mₑ": {"at 2° from a": 8.2, "at 16° from [111]": "over 50", "at 21° from [01−1]": "over 50"}, "electron_density_of_states_mass_mₑ": 11, "effective_density_of_conduction_states_at_300_K_per_cm3": 9.4e+20, "conduction_bottom_at": "Γ", "distance_to_the_next_conduction_band_eV": 0.01, "hole_mass_mₑ": 20, "hole_masses_by_direction_mₑ": {"at 2° from [111]": 8.2, "at 20° from b": 47, "at 26° from a": "over 50"}, "hole_density_of_states_mass_mₑ": 13, "effective_density_of_valence_states_at_300_K_per_cm3": 1.1e+21, "valence_top_at": "zone-boundary point k = (−0.5, 0.5, 0.5)", "distance_to_the_next_valence_band_eV": 0.01}, "structure": {"cell": {"a": 6.533, "b": 7.796, "c": 15.21, "alpha": 96.65, "beta": 102.5, "gamma": 105.06}, "sites": [["C", "2i", 0.0028, 0.0472, 0.0471], ["C", "2i", 0.124, 0.5684, 0.1149], ["C", "2i", 0.2149, 0.9189, 0.9517], ["C", "2i", 0.22, 0.8225, 0.8611], ["C", "2i", 0.2244, 0.4337, 0.6584], ["C", "2i", 0.2435, 0.9237, 0.3077], ["C", "2i", 0.2577, 0.3216, 0.5886], ["C", "2i", 0.28, 0.8072, 0.2343], ["C", "2i", 0.3259, 0.5707, 0.0984], ["C", "2i", 0.3644, 0.5026, 0.3664], ["C", "2i", 0.4118, 0.3991, 0.2978], ["C", "2i", 0.4704, 0.7548, 0.4964], ["C", "2i", 0.468, 0.3543, 0.5754], ["C", "2i", 0.487, 0.2994, 0.8465], ["C", "2i", 0.49, 0.8208, 0.2225], ["H", "2i", -0.0253, 0.4687, 0.0734], ["H", "2i", 0.042, 0.9656, 0.0986], ["H", "2i", 0.0641, 0.4118, 0.6717], ["H", "2i", 0.0964, 0.8321, 0.6727], ["H", "2i", 0.0734, 0.9135, 0.3074], ["H", "2i", 0.135, 0.1751, 0.067], ["H", "2i", 0.1204, 0.2113, 0.5475], ["H", "2i", 0.1707, 0.8309, 0.5807], ["H", "2i", 0.2003, 0.472, 0.376], ["H", "2i", 0.1996, 0.1313, 0.4303], ["H", "2i", 0.2635, 0.8435, 1.0049], ["H", "2i", 0.2843, 0.2884, 0.2507], ["H", "2i", 0.3451, 0.0479, 0.968], ["H", "2i", 0.3362, 0.4723, 0.0443], ["H", "2i", 0.3251, 0.2949, 0.8552], ["H", "2i", 0.3679, 0.6751, 0.8009], ["H", "2i", 0.3696, 0.0784, 0.7312], ["O", "2i", 0.0699, 0.8677, 0.6129], ["O", "2i", 0.0904, 0.8203, 0.7888], ["O", "2i", 0.2765, 0.7359, 0.4944], ["O", "2i", 0.375, 0.743, 0.8666], ["N", "2i", 0.0982, 0.6835, 0.1805], ["N", "2i", 0.3601, 0.1276, 0.4379], ["N", "2i", 0.3859, 0.5701, 0.714], ["N", "2i", 0.4079, 0.0282, 0.3706]], "relaxed_in": "r²SCAN+rVV10", "starting_structure": "a measured one from the Crystallography Open Database"}, "ground_state": {"method": "r²SCAN+rVV10", "program": "dft", "energy_above_hull_meV_per_atom": 207, "magnetic_order": "none"}, "notes_on_the_results": {"notes": ["Electrons, whose edge lies at Γ: 8.19 mₑ at 2° from a, 120 at 16° from [111] and 200 at 21° from [01−1], with a harmonic mean of 22.2. Their density-of-states mass, with all bands and valleys, is 11.2 mₑ. At the edge's own wavevector, the next band lies 0.14 eV higher. Among the states within 0.1 eV of the edge, that vertical distance falls to about 0.01 eV.", "Holes, whose edge lies at the zone-boundary point k = (−0.5, 0.5, 0.5): 8.25 mₑ at 2° from [111], 47.0 at 20° from b and 150 at 26° from a, with a harmonic mean of 20.1. Their density-of-states mass, with all bands and valleys, is 12.7 mₑ. At the edge's own wavevector, the next band lies 0.07 eV lower. Among the states within 0.1 eV of the edge, that vertical distance falls to about 0.01 eV.", "HSE06 puts the conduction bottom at zone-boundary point k = (0, 0.5, 0), so the electrons' masses may differ from these."], "on_the_method": {"known_error": "We have no test on crystals of molecules or on bands as narrow as its electrons' and holes', whose masses depend strongly on the functional, and whose real carriers often hop as small polarons."}}, "run_times": {"this_property": ["r²SCAN+rVV10 single point with band energies, 5 runs (80 atoms, 18 k-points): from 12 s (bands at 2 k-points) to 88 s (bands at 320 k-points) on 16 vCPUs (AMD EPYC), summing to 4.1 min.", "BoltzTraP2, band interpolation and Boltzmann transport (80 atoms, 4 bands, 136 irreducible k-points): 2 s on 4 vCPUs (Intel Xeon).", "Together these used 66 vCPU-minutes."]}}